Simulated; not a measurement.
{"formula": "Pb8Zn(BO3)6", "space_group": "R-3", "property": "lattice thermal conductivity", "of": {"temperature_K": 600}, "method": {"name": "the phonons' Boltzmann equation with three-phonon, four-phonon and isotope scattering, and wave-like tunnelling between branches, on forces from r²SCAN", "program": "The DFT code, phono3py 4.13 and FourPhonon 1.3, with our own scripts for the force constants", "known_error": "In our tests near 300 K, some in PBEsol, crystals that were too anharmonic for this method or had imaginary modes came out at 0.3 to 4 times the measured value."}, "notes": ["The crystal is taken as perfectly ordered, and any mixing of its elements on one kind of site, as in a solid solution, would usually lower the conductivity, and greatly if their masses differ widely.", "An element's sites are numbered in the order in which the structure lists them.", "Wavevectors q are in the reciprocal axes of the conventional cell.", "The vibrations are calculated without spin–orbit coupling, which can shift them with such heavy atoms.", "The remaining notes are on the crystal's structure and ground state.", "The gap in r²SCAN is typically 20 to 30% too narrow, by our tests.", "With spin–orbit coupling a gap in r²SCAN is usually too narrow, so it needn't be nearer the real one than the gap without."], "caution": "Some of these results are doubtful; see the notes after them.", "structure": {"cell": {"a": 9.59, "c": 18.251}, "sites": [["Pb", "6c", 0, 0, 0.1907], ["Pb", "18f", 0.0333, 0.2695, 0.5853], ["Zn", "3a", 0, 0, 0], ["B", "18f", 0.0183, 0.6034, 0.5724], ["O", "18f", 0.0081, 0.3999, 0.129], ["O", "18f", 0.03, 0.187, 0.072], ["O", "18f", 0.0663, 0.5596, 0.4138]], "relaxed_in": "r²SCAN", "starting_structure": "a calculated one from the Materials Cloud three-dimensional crystals database, as copied in the data set Massive Atomic Diversity"}, "values": {"conductivity_W_per_m_K": null}, "ground_state": {"method": "r²SCAN", "program": "dft", "energy_above_hull_meV_per_atom": 6, "magnetic_order": "none"}, "notes_on_the_results": {"notes": ["The conductivity isn't settled, since at 600 K the calculated widths of its phonons are on average 19.5% of their frequencies, counting none as over 100%, and we trust this perturbation theory only up to 8%. Without four-phonon scattering, whose calculated rates are unsure once they are so high, the mean width would be 9.2%. The fitted force constants give no imaginary phonon.", "The solution itself came to 0.69 W/(m K), as a mean over directions. That and the figures below may be far off, and count as no values. In our tests, crystals that were too anharmonic mostly came out at 0.4 to 0.9 times their measured conductivities, but CuI at 4 times. The force constants were fitted to the forces in 48 randomly displaced supercells, with Born charges found by perturbation theory with r²SCAN.", "By direction, the solution came to 0.78 W/(m K) in the plane of a and b, and 0.50 along c.", "The heat capacity is 2.48 MJ/(m³ K). In displacements as large as classical thermal motion's, the cubic forces are 21% of the harmonic ones. The strongest bonds set that figure, which says little of a loosely held atom. Over all the modes, most of which carry little heat, the phonons' widths are on average 19.5% of their frequencies, and would be 9.2% without four-phonon scattering. Four-phonon collisions make 44% of the scattering of those that carry the heat.", "Half of the heat is carried by phonons below 25 cm⁻¹, and nine tenths below 270, in a spectrum that reaches 1302 and whose widest gap runs from 922 to 1185. Half is carried by free paths of over 1.6 nm, in modes that hold 0.93% of the heat capacity. Half is carried by phonons that are faster than 1.2 km/s, and half by those that live longer than 1.2 ps. These medians follow whichever modes still carry the heat, so more scattering can raise them.", "By frequency, in steps of 50 cm⁻¹ from zero, the shares of the heat are 68, 8, 5, 5, 3, 4, 2 and 2%, with 4% above 400. By branch, counted from the lowest at each wavevector, the first 6 carry 24, 29, 7, 2, 2 and 3%, and the other 93 together 34%.", "These are the 8 modes with the largest shares of the heat on this mesh of 225 wavevectors, each with its number of equivalent wavevectors, its frequency, speed and lifetime, and their joint share: branch 2 at q = (1/5, 0, 0), ×6, 13 cm⁻¹, 1.6 km/s, 5.5 ps, 5.9%; branch 2 at q = (1/5, 0, 1/3), ×6, 14 cm⁻¹, 1.7 km/s, 5.5 ps, 5.3%; branch 1 at q = (1/5, 0, 0), ×6, 6 cm⁻¹, 1.4 km/s, 5.7 ps, 4.9%; branch 2 at q = (0, 1/5, 1/3), ×6, 16 cm⁻¹, 1.5 km/s, 5.1 ps, 4.0%; branch 1 at q = (0, 1/5, 1/3), ×6, 15 cm⁻¹, 1.5 km/s, 3.8 ps, 3.1%; branch 2 at q = (0, 0, 1/3), ×2, 8 cm⁻¹, 1.2 km/s, 14 ps, 2.3%; branch 1 at q = (0, 0, 1/3), ×2, 8 cm⁻¹, 1.2 km/s, 14 ps, 2.3%; branch 3 at q = (1/5, 0, 0), ×6, 24 cm⁻¹, 2.6 km/s, 0.80 ps, 2.2%. The modes nearest Γ also stand for the longer waves that the mesh misses, so their shares, and those of the lowest frequencies, depend on the mesh. The four-phonon rates are sampled at random, so the lifetime and share of a mode that is scattered mostly that way can be far off.", "It would be 18% higher without four-phonon scattering, the same with one isotope of each element, and the same by relaxation times. Tunnelling between modes gives 85% of it, or 0.58 W/(m K), which is left out of the shares of the heat above. Our own correction for the longest sound waves, which phono3py's mesh samples poorly, gives 2% of the conductivity. In grains of 100 nm, whose walls scatter every phonon, it is 0.68 W/(m K), or 99% as much. That includes 0.58 W/(m K) of tunnelling, which was calculated again with the walls' scattering added to the modes' widths. Of the heat in those grains, tunnelling aside, half is carried below 26 cm⁻¹ and nine tenths below 274, and the lowest three branches carry 59%. With tunnelling, the conductivity within such a grain is 0.78 W/(m K) along a, 0.78 along b and 0.49 along c. Tunnelling isn't calculated again for the mean values without four-phonon scattering and with one isotope of each element, but is held at 0.58 W/(m K).", "By the fitted force constants, the lowest optical mode at Γ is 32 cm⁻¹, moving the atoms mostly perpendicular to c, with 77% of its kinetic energy on Pb (75% on Pb2) and 20% on O; and the lowest mode of the waves that double the cell, at q = (1/2, 0, 1/2), is 22 cm⁻¹, with 74% of its kinetic energy on Pb (55% on Pb2 and 19% on Pb1) and 18% on O. Under 40 cm⁻¹ the fit can be off by tens of cm⁻¹, and can hide a weak instability. A mode can be low because its atoms are heavy, so these shares needn't show which atom is held most loosely.", "At 600 K its phonons are strongly damped. Heat then also shifts their frequencies, which is left out, and can change the value by a third or more. The widths and the four-phonon share may be too high, and the conductivity too low, since the crystal has stiff bonds, with phonons up to 1302 cm⁻¹, and where such bonds swing, as in a molecular ion, this method can overstate four-phonon scattering.", "A separate calculation of its harmonic spectrum, by frozen waves, found no imaginary mode at its own wavevectors."]}, "run_times": {"this_property": ["Drawing of randomly displaced supercells: 2 s on 4 vCPUs (AMD EPYC).", "r²SCAN single point, 52 runs: from 10 s (99 atoms, 2 k-points) to 42 s (165 atoms, 2 k-points) on 16 vCPUs (Intel Xeon), summing to 19 min.", "r²SCAN DFPT permittivity and Born charges with their ground state (33 atoms, 3×3×3 k-mesh, further k-points of its own for the field's response): 26 s on 16 vCPUs (Intel Xeon).", "phono3py and FourPhonon, phonon Boltzmann transport with three-phonon scattering and randomly sampled four-phonon processes, after a fit of force constants to given forces (33 atoms, 225 three-phonon q-points): 7.3 min on 16 vCPUs (Intel Xeon).", "Together these used 7.1 vCPU-hours."]}}